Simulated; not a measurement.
{"formula": "Ir2Pd3", "space_group": "R-3m", "property": "optical response and colour of a metal", "method": {"name": "r²SCAN", "program": "dft", "known_error": "In our tests on 21 metals, its reflectance near 633 nm missed the measured one by 4 percentage points in the median, but by 19 to 28 in copper, TiN and AuAl₂, and in an earlier test by 38 in VN."}, "notes": ["The spectrum is that of independent particles, without local fields or spin–orbit coupling. The free electrons' damping isn't calculated, but taken as 0.1 eV. The transitions between bands are smeared by 0.1 eV, and their lifetimes, which would smooth peaks and dips, are left out.", "A reflectance is a flat surface's at normal incidence, and the colour is that of its mirror reflection in daylight. They and ε are means over polarisations. The film is free-standing and has that mean ε, and the sunlight is AM1.5G. The sphere is far smaller than the wavelength, and a value for a range is a mean over photon energy.", "The lowest plasmon is taken as the first energy at which ε₁ rises through zero with an ε₂ under 2, or under 5 if that zero is sharp."], "values": {"unscreened_plasma_energy_of_free_electrons_eV": 6.67, "least_unscreened_plasma_energy_over_polarisations_eV": 5.45, "polarisation_of_plasmon_and_onset": "across c", "lowest_plasmon_eV": null, "interband_onset_eV": null, "reflectance_percent": {"450 nm": 72, "550 nm": 76, "633 nm": 78, "650 nm": 79}, "permittivity_at_633_nm": {"ε1": -26, "ε2": 25}, "interband_ε2": {"0.5 eV": 166, "0.75 eV": 131, "1 eV": 97, "1.25 eV": 49, "1.5 eV": 34, "2 eV": 24, "3 eV": 13, "5 eV": 5.1}, "plasmonic_quality_−ε1/ε2_at_633_nm": 1.0, "colour_CIELAB": {"L*": 90, "a*": 0, "b*": 3, "C*": 3}, "sunlight_absorbed_by_an_opaque_piece_percent": 20, "daylight_through_a_10_nm_film_percent": 15, "width_of_hyperbolic_range_eV": 0.0, "absorption_of_a_small_sphere_in_water_um2_per_um3": {"400 to 700 nm": 9.6, "700 to 1350 nm": 1.7}, "mean_interband_ε2_from_800_to_2500_nm": 91}, "structure": {"cell": {"a": 2.744, "c": 33.53}, "sites": [["Ir", "6c", 0, 0, 0.1984], ["Pd", "3a", 0, 0, 0], ["Pd", "6c", 0, 0, 0.4014]], "relaxed_in": "r²SCAN", "starting_structure": "a calculated one from the Alexandria database"}, "ground_state": {"method": "r²SCAN", "program": "dft", "energy_above_hull_meV_per_atom": 31, "magnetic_order": "none"}, "notes_on_the_results": {"notes": ["The free electrons' plasma energy is 6.67 eV (7.2 across c and 5.5 along c). The plasmon is given for light polarised across c, where the crystal conducts best. That polarisation's ε₁ first rises through zero at 7.65 eV, but with an ε₂ of 2.4 that is too damped to count as a plasmon. With such a loss a zero counts only if its width is under a fifth of its energy, and this one's width is 2.40 eV. That polarisation has no plasmon up to 24 eV.", "For light polarised across c, the ε₂ of the transitions between bands is already over 1 at 0.3 eV, the lowest energy that is looked at, so no onset is given.", "At 633 nm, depending on the polarisation, it reflects 78% across c and 80% along c, a contrast of 2 points.", "The absorption of a small sphere of it in water has no strong, clear peak between 0.5 and 5 eV, but rises to 99 μm² per μm³ by 5 eV. The sphere's plasmon needs ε₁ near −3.5 and a small ε₂.", "From 7.66 eV to 8 eV, the highest that is looked at, ε₁ is negative for one polarisation and positive for another. But to count as hyperbolic it has to be larger in size than ε₂ in both, and no such range is 0.05 eV wide. Within that stretch it comes nearest at 7.72 eV, where ε is 0.10 + 2.5i across c and −0.49 + 2.7i along c."]}, "run_times": {"this_property": ["r²SCAN single point with independent-particle optics (5 atoms, 1,024 k-points, 96 bands, k·p interpolation between the k-points): 85 s on 4 vCPUs (AMD EPYC)."]}}